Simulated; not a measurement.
{"formula": "La5TeS4", "space_group": "Immm", "property": "Bader charges", "method": {"name": "r²SCAN+rVV10, with Bader's analysis of the density", "program": "our DFT code", "known_error": "In our tests on over 100 crystals, our DFT code's and VASP's mean charges of an element differed by 0.01 e in the median, and by about 0.3 e at most, in perchlorates, where our DFT code's match a calculation with all the electrons."}, "notes": ["Sites are numbered by element in the order of the structure's list, and are given only where an element's atoms differ by 0.05 e or more.", "A Bader charge is not an oxidation state: in a salt it's usually smaller, and in an alloy it also counts how the atoms share the space.", "Our own script averages the atoms' charges, and gives any maximum of the density on a bond between two like atoms of a non-metal or metalloid to those atoms.", "Electrons between the atoms, as in an electride, count as an atom's unless the density has a maximum there.", "The values leave out spin–orbit coupling."], "values": {"mean_charges_e": {"La": 1.55, "Te": -1.45, "S": -1.58}, "charges_of_unlike_sites_e": {"La1": 1.57, "La2": 1.57, "La3": 1.52}, "mean_basin_volumes_Å3": {"La": 23.1, "Te": 38.1, "S": 28.9}}, "structure": {"cell": {"a": 4.208, "b": 6.025, "c": 21.253}, "sites": [["La", "2a", 0, 0, 0], ["La", "4i", 0, 0, 0.1991], ["La", "4i", 0, 0, 0.3885], ["Te", "2d", 0.5, 0, 0.5], ["S", "4j", 0.5, 0, 0.1007], ["S", "4j", 0.5, 0, 0.295]], "relaxed_in": "r²SCAN+rVV10", "starting_structure": "a calculated one from the Alexandria database"}, "ground_state": {"method": "r²SCAN+rVV10", "program": "our DFT code", "energy_above_hull_meV_per_atom": 53, "magnetic_order": "none"}, "run_times": {"this_property": ["Our DFT code, r²SCAN+rVV10 single point with Bader charges (10 atoms, 336 k-points): 18 s on 16 vCPUs (AMD EPYC)."]}}